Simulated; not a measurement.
{"material": "amorphous SiO₂/largely crystalline HfO₂ with an oxide layer of 50% Be and 50% P, at 3.6×10¹⁴ cations/cm²", "family": "thinner and thicker dipole layers between amorphous silica and largely crystalline hafnia", "design": {"dopant": "P", "codopant": "Be", "share": 50, "cations": 4}, "added_cations_1e14_per_cm2": {"Be": 1.81, "P": 1.81}, "method": "Learned potentials made this structure. NEP89 quenched the two films, and PET-MAD relaxed them, and then, with every mass set to 25 u, melted the middle of the stack at 5000 K, held it at 3200 K for 4.5 ps, cooled it to 1400 K in 9 ps and then to 100 K, and relaxed it. r²SCAN at 500 eV (PAW, Γ point, dipole correction) then relaxed it for up to 12 steps, towards 0.12 eV/Å. Atoms tagged 0 stayed where the potentials put them, and those tagged 2 moved as one body. The undoped stacks' and crystalline oxides' values were calculated beforehand in the DFT code, with the same PAW files. A threshold shift is the vacuum step of a blank, which is the same stack with a layer of HfO₂, less this stack's. In trials with P alone, at eight cations a cell, no chain of bonds joined the silica to the hafnia in 3 of 16 cells. The shift of such a cell is that of two separate faces with the oxide between them, and not of a bonded gate stack. The blank's layer has as many cations as this one. What HSE06 adds to the blank is taken from a blank with eight. No cell was tested for whether bonds still join the silica to the hafnia.", "check_against_measurements": "At this dose the method failed its check. With La, Al and Y, mean shifts from the blank were 0.165 V off, where predicting no shift gives 0.166, though the three came out in the measured order. From the stack with no layer, which wasn't the check's zero, they were 0.05 V off. The measured values were interpolated or scaled from other doses, and the other elements and quantities are unchecked at this one. No measured shift was compared for Be. No measured shift was compared for P.", "limits": "There is no silicon channel, gate metal or fixed charge, and the layer was put at the interface by hand. The potentials have no explicit long-range electrostatics. PET-MAD's energies favour large dipoles more than r²SCAN's do, so it probably exaggerates differences between layers. The slab's free faces can set its gap. The melt's height is fixed by an assumed volume for each oxide, which the added thickness mostly repeats.", "note": "This is one small glass. Its step scatters from glass to glass by 0.6 to 1.2 V, depending on the layer, so only the mean of many is a prediction. A state's shares are as the DFT code divides it among the atoms, and another division would give other shares.", "zero_of_the_shifts": "The blank only adds HfO₂ to HfO₂, which should shift nothing, yet its vacuum step lies 0.21 ± 0.05 V from that of the stack with no layer, for an unknown cause. So the zero of these shifts is unsure by about that much, and those from the blank were mostly more negative than the measured ones. This layer's mean shift is negative from the blank and positive from the stack with no layer, so the calculation doesn't show which way it moves a threshold.", "threshold_shift_of_all_cells_V": {"mean": -0.17, "standard_error": 0.089, "cells": 127, "mean_from_the_stack_with_no_layer": 0.041}, "r2SCAN": {"vacuum_step_hafnia_less_silica_eV": -0.393, "slab_gap_eV": 4.395, "highest_filled_state_shares": {"Si": 0.0, "O": 0.95, "Hf": 0.05, "Be": 0.0, "P": 0.0}, "lowest_empty_state_shares": {"Si": 0.07, "O": 0.5, "Hf": 0.42, "Be": 0.01, "P": 0.0}, "threshold_shift_V": -0.295, "largest_force_left_eV_per_angstrom": 0.087, "dopants": {"Be": {"effective_coordination_number": 2.98, "oxygen_bond_angstrom": 1.55, "share_of_its_oxygens_on_Si": 0.5, "share_of_its_oxygens_on_Hf": 0.5}, "P": {"effective_coordination_number": 3.95, "oxygen_bond_angstrom": 1.532, "share_of_its_oxygens_on_Si": 0.12, "share_of_its_oxygens_on_Hf": 0.75}}, "Si_O_Si_bridges": 44, "oxygens_on_one_Si": 8, "O_O_bonds": 0}, "structure_from_the_learned_potentials": {"cell_angstrom": [10.5, 10.5, 28.0], "elements": "Si O O O O O O O O O Si O Si O O Si Si Si O O O O Si O O O O O Si O O Si O O O Si Si O O O O O O O O Si O Si O O Si Si Si O Si Si Si Si O O Si O O Si O O O Si O O Si O O O Hf Hf Hf O O Hf Hf O O O O Hf O O O Hf O O Hf O O O Hf O O Hf Hf Hf O Hf O O O O Hf O Hf O O O Hf Hf O O O O Hf O Hf O Hf O O O O Hf O O O O O O O Hf O O O O Hf Hf O Be O O O O P O Be P O", "tags": "10111111100010110000100100100100111111000100100010111111100011001100011121121111111122221112121212122121122122222111212221212212122211211121122211111111111", "positions_angstrom": [[8.498, 5.629, 14.017], [1.604, 3.578, 8.746], [8.722, 1.634, 10.015], [3.398, 3.818, 10.659], [9.644, 5.362, 15.065], [8.272, 9.843, 10.154], [6.999, 0.712, 12.139], [6.637, 6.862, 11.655], [5.184, 9.842, 10.894], [5.848, 6.997, 9.108], [1.526, 3.075, 7.212], [8.261, 9.441, 5.481], [8.377, 0.61, 11.272], [1.726, 1.472, 7.147], [8.986, 8.24, 12.079], [9.453, 8.324, 13.624], [8.939, 3.014, 6.127], [4.393, 4.19, 7.154], [9.164, 0.213, 7.604], [5.529, 4.785, 6.096], [4.929, 1.842, 10.273], [5.599, 0.946, 6.31], [9.341, 0.075, 5.987], [9.383, 9.735, 14.394], [7.541, 5.536, 7.666], [2.897, 3.779, 6.549], [5.473, 3.248, 12.47], [0.413, 10.182, 5.725], [8.28, 0.438, 8.925], [8.888, 5.722, 12.423], [4.138, 5.215, 8.387], [7.196, 8.347, 6.113], [1.946, 5.855, 9.886], [6.009, 9.18, 13.452], [1.698, 8.38, 10.68], [9.841, 0.795, 13.93], [2.264, 9.253, 9.353], [6.198, 2.6, 14.92], [1.435, 9.415, 7.965], [3.192, 10.084, 6.077], [8.231, 4.339, 5.424], [9.577, 0.747, 12.326], [5.116, 2.912, 7.85], [6.744, 0.899, 8.64], [8.452, 6.749, 9.851], [7.1, 5.345, 6.106], [7.702, 2.66, 7.151], [7.386, 6.855, 8.609], [2.824, 0.157, 9.976], [7.171, 6.848, 5.426], [2.772, 4.574, 9.375], [5.548, 6.286, 10.566], [4.933, 3.345, 10.953], [7.039, 4.923, 14.084], [4.457, 0.324, 9.818], [8.262, 6.895, 11.453], [5.61, 10.353, 12.398], [1.708, 10.411, 6.708], [7.702, 8.119, 7.643], [9.097, 1.572, 5.336], [5.764, 3.841, 13.964], [4.386, 4.5, 14.442], [4.488, 10.1, 8.306], [6.295, 1.896, 7.448], [3.302, 8.019, 8.995], [0.934, 1.04, 14.099], [5.653, 8.899, 6.131], [4.717, 10.113, 6.697], [10.487, 3.394, 6.638], [5.786, 4.662, 10.429], [2.77, 7.18, 10.279], [4.075, 6.701, 11.14], [4.64, 5.835, 22.664], [8.922, 3.776, 16.989], [6.347, 8.082, 15.051], [6.078, 9.338, 21.137], [10.262, 2.222, 17.314], [2.658, 9.048, 14.262], [9.648, 7.463, 17.254], [7.81, 0.583, 18.528], [5.24, 6.02, 17.32], [6.977, 7.253, 16.86], [6.924, 1.209, 16.75], [4.416, 7.861, 17.957], [2.198, 5.837, 22.613], [0.828, 2.338, 21.132], [9.89, 9.337, 22.664], [4.964, 0.588, 20.846], [3.492, 5.246, 17.472], [5.188, 2.275, 16.976], [1.169, 9.548, 18.987], [10.212, 7.588, 20.849], [2.869, 0.56, 14.359], [4.965, 7.586, 20.851], [1.301, 8.234, 16.14], [10.214, 4.088, 20.848], [0.005, 9.322, 17.444], [2.198, 2.338, 22.605], [6.057, 4.124, 17.121], [8.744, 4.086, 22.241], [6.081, 2.337, 21.142], [7.58, 3.92, 18.548], [9.89, 5.837, 22.664], [8.017, 7.431, 18.579], [6.322, 5.872, 19.029], [4.964, 4.086, 20.85], [2.239, 0.585, 20.65], [1.005, 3.851, 16.874], [0.829, 5.838, 21.138], [2.198, 9.341, 22.611], [3.492, 4.085, 22.238], [7.449, 2.34, 22.62], [7.492, 4.083, 20.657], [3.56, 2.469, 18.276], [2.248, 4.146, 18.475], [10.148, 5.448, 17.119], [7.491, 0.593, 20.657], [1.03, 2.307, 18.978], [7.491, 7.587, 20.656], [4.639, 9.336, 22.662], [3.492, 0.586, 22.236], [5.584, 9.428, 16.34], [6.078, 5.836, 21.14], [8.886, 2.242, 18.876], [3.493, 7.586, 22.239], [7.448, 9.341, 22.611], [8.847, 9.28, 18.826], [2.242, 4.089, 20.652], [1.264, 0.638, 16.915], [8.743, 7.587, 22.24], [9.892, 2.336, 22.661], [10.212, 0.587, 20.846], [4.942, 6.79, 15.314], [0.916, 5.603, 18.844], [4.639, 2.335, 22.664], [6.282, 2.232, 18.963], [9.308, 0.424, 17.096], [2.397, 0.748, 18.543], [7.449, 5.838, 22.613], [8.908, 1.783, 14.79], [8.808, 5.584, 18.688], [2.241, 7.587, 20.656], [0.829, 9.337, 21.136], [8.744, 0.587, 22.24], [2.434, 6.551, 14.586], [3.822, 5.871, 14.698], [0.485, 7.79, 13.788], [4.304, 0.617, 13.008], [8.258, 7.357, 14.336], [4.167, 10.374, 18.082], [1.753, 7.894, 14.737], [6.283, 9.346, 18.787], [7.475, 1.832, 15.379], [5.078, 9.197, 17.781], [3.809, 1.434, 15.768]]}, "structure_after_r2SCAN": {"cell_angstrom": [10.5, 10.5, 28.0], "elements": "Si O O O O O O O O O Si O Si O O Si Si Si O O O O Si O O O O O Si O O Si O O O Si Si O O O O O O O O Si O Si O O Si Si Si O Si Si Si Si O O Si O O Si O O O Si O O Si O O O Hf Hf Hf O O Hf Hf O O O O Hf O O O Hf O O Hf O O O Hf O O Hf Hf Hf O Hf O O O O Hf O Hf O O O Hf Hf O O O O Hf O Hf O Hf O O O O Hf O O O O O O O Hf O O O O Hf Hf O Be O O O O P O Be P O", "tags": "10111111100010110000100100100100111111000100100010111111100011001100011121121111111122221112121212122121122122222111212221212212122211211121122211111111111", "positions_angstrom": [[8.563, 5.284, 13.882], [1.604, 3.578, 8.746], [8.719, 1.559, 10.078], [3.407, 3.757, 10.637], [9.716, 4.905, 14.874], [8.257, 9.758, 10.078], [6.998, 0.52, 12.136], [6.663, 6.684, 11.63], [5.213, 9.703, 10.822], [5.848, 6.997, 9.108], [1.526, 3.075, 7.212], [8.261, 9.441, 5.481], [8.367, 0.445, 11.263], [1.726, 1.472, 7.147], [9.037, 7.99, 11.992], [9.554, 7.956, 13.515], [8.939, 3.014, 6.127], [4.393, 4.19, 7.154], [9.164, 0.213, 7.604], [5.529, 4.785, 6.096], [4.912, 1.759, 10.229], [5.599, 0.946, 6.31], [9.341, 0.075, 5.987], [9.611, 9.347, 14.309], [7.541, 5.536, 7.666], [2.897, 3.779, 6.549], [5.498, 3.095, 12.385], [0.413, 10.182, 5.725], [8.28, 0.438, 8.925], [8.884, 5.418, 12.271], [4.138, 5.215, 8.387], [7.196, 8.347, 6.113], [1.949, 5.818, 9.899], [6.077, 8.884, 13.341], [1.696, 8.33, 10.682], [9.989, 0.418, 13.858], [2.248, 9.211, 9.358], [6.401, 2.156, 14.686], [1.435, 9.415, 7.965], [3.192, 10.084, 6.077], [8.231, 4.339, 5.424], [9.582, 0.463, 12.299], [5.116, 2.912, 7.85], [6.744, 0.899, 8.64], [8.471, 6.638, 9.795], [7.1, 5.345, 6.106], [7.702, 2.66, 7.151], [7.386, 6.855, 8.609], [2.82, 0.094, 9.996], [7.171, 6.848, 5.426], [2.779, 4.546, 9.378], [5.548, 6.2, 10.526], [4.937, 3.255, 10.896], [7.074, 4.64, 14.017], [4.45, 0.241, 9.831], [8.282, 6.664, 11.393], [5.642, 10.1, 12.361], [1.708, 10.411, 6.708], [7.702, 8.119, 7.643], [9.097, 1.572, 5.336], [5.876, 3.465, 13.921], [4.509, 4.015, 14.569], [4.488, 10.1, 8.306], [6.295, 1.896, 7.448], [3.287, 7.984, 8.984], [1.066, 0.704, 13.922], [5.653, 8.899, 6.131], [4.717, 10.113, 6.697], [10.487, 3.394, 6.638], [5.778, 4.578, 10.362], [2.774, 7.141, 10.277], [4.088, 6.638, 11.112], [4.613, 5.217, 22.445], [8.934, 3.256, 16.779], [6.338, 7.614, 14.854], [6.052, 8.72, 20.919], [10.227, 1.661, 17.016], [2.684, 8.526, 14.159], [9.612, 6.887, 17.044], [7.837, -0.005, 18.333], [5.244, 5.428, 17.039], [6.963, 6.718, 16.61], [6.97, 0.675, 16.552], [4.419, 7.258, 17.719], [2.171, 5.219, 22.394], [0.801, 1.719, 20.913], [9.864, 8.719, 22.445], [4.937, -0.03, 20.627], [3.529, 4.633, 17.331], [5.22, 1.745, 16.88], [1.161, 8.946, 18.767], [10.186, 6.969, 20.631], [2.893, 0.049, 14.321], [4.938, 6.968, 20.632], [1.314, 7.53, 15.968], [10.187, 3.47, 20.629], [0.015, 8.712, 17.234], [2.171, 1.719, 22.387], [6.122, 3.556, 16.93], [8.718, 3.468, 22.022], [6.055, 1.719, 20.924], [7.614, 3.371, 18.355], [9.864, 5.218, 22.445], [7.98, 6.864, 18.364], [6.299, 5.304, 18.783], [4.937, 3.468, 20.631], [2.213, -0.033, 20.432], [1.022, 3.267, 16.649], [0.802, 5.22, 20.919], [2.171, 8.723, 22.392], [3.465, 3.466, 22.019], [7.422, 1.722, 22.401], [7.465, 3.464, 20.438], [3.566, 1.868, 18.137], [2.239, 3.52, 18.269], [10.174, 4.902, 16.951], [7.465, -0.026, 20.438], [1.009, 1.684, 18.728], [7.464, 6.969, 20.437], [4.612, 8.718, 22.443], [3.465, -0.033, 22.017], [5.552, 8.91, 16.154], [6.052, 5.218, 20.921], [8.887, 1.679, 18.625], [3.466, 6.967, 22.02], [7.422, 8.722, 22.392], [8.85, 8.682, 18.64], [2.215, 3.47, 20.433], [1.328, -0.018, 16.623], [8.716, 6.968, 22.021], [9.866, 1.717, 22.442], [10.186, -0.032, 20.627], [4.885, 6.391, 15.066], [0.922, 5.0, 18.636], [4.613, 1.716, 22.446], [6.283, 1.637, 18.767], [9.342, -0.181, 16.939], [2.371, 0.148, 18.328], [7.422, 5.22, 22.394], [9.123, 1.355, 14.851], [8.808, 5.031, 18.509], [2.214, 6.968, 20.437], [0.802, 8.719, 20.917], [8.718, -0.032, 22.022], [2.454, 5.99, 14.293], [3.84, 5.376, 14.538], [0.542, 7.308, 13.578], [4.3, 0.293, 12.963], [8.36, 7.0, 14.221], [4.145, 9.757, 17.945], [1.795, 7.328, 14.551], [6.283, 8.732, 18.57], [7.585, 1.386, 15.278], [5.058, 8.606, 17.586], [3.887, 0.929, 15.664]]}, "run_times": ["melt and quench of 2 cells with the learned potential PET-MAD, 64 runs (155 atoms): 3,953 to 5,178 s each on 4 vCPUs (AMD EPYC).", "r²SCAN relaxation, 128 runs (155 atoms): 99 to 904 s each on 16 vCPUs (AMD EPYC, Intel Xeon).", "HSE06 single point, 3 runs (155 atoms): 358 to 512 s each on 16 vCPUs (AMD EPYC)."]}